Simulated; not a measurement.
{"title": "Selective deposition: SiH₂(NEt₂)₂ [bis(diethylamino)silane] on a layer of the inhibitor aniline on bare W(110)", "layer": {"each_molecule_binds_by": "aniline → C₆H₆N* + ½ H₂", "molecules_in_the_full_cell": 4, "molecules_per_nm2": 2.7, "note": "The layer is taken as given here, whether or not it would form and last at a process's temperature."}, "notation": "A star marks what is bound to the surface, and an inhibitor's group is written as its formula in square brackets.", "series": [{"series": "Selective deposition: SiH₂(NEt₂)₂ [bis(diethylamino)silane] on a layer of aniline on each surface", "what_changes": "the surface"}, {"series": "Selective deposition: each precursor on a layer of aniline on bare W(110)", "what_changes": "the precursor"}, {"series": "Selective deposition: SiH₂(NEt₂)₂ [bis(diethylamino)silane] on a layer of each inhibitor on bare W(110)", "what_changes": "the inhibitor"}], "method": {"slab": "The slab was cut from the bulk crystal, with 4 atomic layers. The lowest 2 are held at the bulk's places. Its pattern was then repeated in a wider cell. Learned potentials proposed the layer's packing. For this record DFT relaxed all but the 42 held atoms of the slab's 136 (W₈₄C₂₄H₂₄N₄), in a periodic cell of 12.94 by 12.94 Å at 118° (1.48 nm²) that is 30 Å high. Those atoms and that height are the full layer's.", "dft": "Plane-wave PAW DFT, with a cutoff of 510 eV (around which the plane waves fade out), a 2×2 mesh of k-points shifted from Γ by 0.5 and 0.5 of a step, Gaussian smearing of 0.2 eV and a dipole correction. Each gas is one molecule in a box, at the same cutoff. Structures were converged on r²SCAN+rVV10's own forces, to 0.05 eV/Å, or at worst 0.1, unless a doubt says otherwise, by our optimiser, in which a learned potential only chooses the next point. Each energy is then a single point with a search for lower electronic states, magnetic ones included. The values in optB88-vdW and rev-vdW-DF2 are such single points on r²SCAN+rVV10's structures, and not those methods' own minima or saddles.", "search": "The structures were proposed by the potential PET-MAD (PET-MAD-S 1.6, learned from r²SCAN without spin), with D3(BJ) added. For binding, the whole precursor was dropped on the layer from up to 32 starts, and the lowest were briefly annealed with the layer. A reaction's own start counts as bound too, unless the potential's way in to it has a hump that would hinder it. A lower start behind such a hump is noted, or listed as a reaction if it binds by over 1.8 eV. Each search's energies count from the lowest, in DFT, of a few forms of the layer alone, among them any lower one that it had itself made. These reactions were searched, unless a note says otherwise: the sort that is fastest on the clean face and up to two others, at the roomiest places that the layer leaves, and the likeliest of a few sorts of attack on the inhibitor. For each, the precursor was lowered into the layer from up to 32 starts, held with its bonds half made, and annealed. The lowest structures were climbed to saddles, or scanned along those bonds. Where the top was low, the precursor was also drawn back out by stages, to look for a higher point on its way in. DFT then converged the best path's top and its products, but didn't follow the path between them. A saddle has a negative curvature in DFT along the reacting bonds, and may have soft unstable motions besides. Where none was reached, the top is a structure that springs held, without the springs' energy, which can lie above or below the true saddle. Where the way in has a top too, the values are for the one whose free energy at 500 K is estimated to be higher, and each rate takes whichever is higher by its own method and temperature. A second learned potential also annealed some of the best structures, and its structure is used where DFT found that clearly lower. A lower pose or path, or another reaction altogether, may exist.", "states": "All of these are r²SCAN+rVV10's, unless a key names another method. An atom's number is its place in the cell, and a bonded neighbour is any atom within about 1.3 times the sum of the covalent radii, which at a saddle can be a mere contact. Energies count from the surface before the step, with any arriving gas far away. The dipole is the whole cell's, and is positive where its positive end is on top. The room above a site is the mean distance to the inhibitors' nearest heavy atom from points 1.5, 3 and 4.5 Å above it, each counted up to 6 Å. Positions are those of the precursor and the atoms that hold it, with the vacuum along +z.", "rates": "Rates are by transition-state theory, from each named method's energies on r²SCAN+rVV10's structures, with a value for each temperature. The spread is the range of the methods' logarithms. rev-vdW-DF2 and optB88-vdW are close kin, so their agreement shows little. Gases are ideal, with their translation, rigid rotation, symmetry number and spin. Estimated vibrations come from a rule of ours, which turns a gas's rigid motions into soft vibrations and is fitted to calculated ones, so their prefactors are only typical ones. On 919 calculated states, most of them outside that fit, it misses the free energy's thermal part by 12% on average (about 13-fold in a rate at 280 °C), and by far more with bulky ligands, so it's shifted to match a like calculated state where there is one. For a bulky precursor that is bonded or reacting on an insulator's layer, that shift instead comes from fits of ours to how tightly its structure is held, made on about 4,000 calculated states. With each face left out in turn, they miss those states' thermal part by 5% on average (about threefold in a rate at 250 °C). They're less sure in the most crowded states, and at a top that is no saddle. On a conductor's layer the same fits are used, and are less sure, since they were made on insulators. They're corrected there by half of their mean miss on the clean face, for that precursor or else for others. Every site is taken to cover 0.2 nm², to match the calculated one, to ignore its neighbours and to trap each molecule that strikes it while it's empty. Desorption follows from that by detailed balance. “At once” marks a constant over kT/h, about 10¹³ s⁻¹, where this theory fails and no spread is given. A reaction's rate is how fast an unreacted site is converted for good, if that were its only reaction. A product can fall back until its by-product leaves, or until a further step uses it up, which is assumed to take a second. Only the time that a site spends unreacted is counted, so a rate can exceed that step's. An H atom that splits off an arriving molecule on a metal is assumed not to return. The rate includes the wait for a molecule, so it can't exceed the collisions, and methods that all reach that limit may still differ on the barrier. Tunnelling, other conformers and a weakly bound molecule's free gliding are left out, so the spread isn't the whole error. These are single steps on an ideal face, and not rates of growth."}, "known_errors": ["This method's transition states missed our check against measurements: r²SCAN+rVV10 put 18 of 19, mostly of small molecules on silicon and metals, lower against the gas than experiments do, and was off by 0.38 eV on average (76% of their mean size, or 3.7 decades in a rate at 250 °C), and rev-vdW-DF2 by 0.30 eV (59%). A second check judged r²SCAN+rVV10's mean errors by pass marks that we fixed beforehand. Its measurements are mostly of small molecules, and its desorptions mostly of weakly bound ones, near 200 K. The 55 free-energy barriers to desorption from metals were 22% off, mostly too high, which passes, but is no better than guessing one value for all (rev-vdW-DF2 was 30% off, mostly too low, and misses). Without Au and Ag r²SCAN+rVV10's error is 32%, which would miss. The 31 on bare oxides and graphite were 18% off, which passes (rev-vdW-DF2 was 29% off, and misses). The 20 prefactors of desorption were 1.5 decades off, mostly too high, which only just passes, but is no better than guessing one value for all. The 16 free-energy barriers to a first reaction on metals were 26% off, mostly too low, which misses (rev-vdW-DF2 was 26% off, mostly too low, and misses). The 14 free-energy barriers to a layer's decomposition on metals were 51% off, mostly too high, which misses, and is no better than guessing one value for all (rev-vdW-DF2 was 50% off, and misses). The worst was four times too high, in a perfect layer that left its fragments no free site, and 3 more layers gave no value. The 10 chances that a precursor reacts at a collision were 4.2 decades off, too high in 8, which misses, and is no better than guessing one value for all (rev-vdW-DF2 was 4.0 decades off, too high in 8, and misses). About half of those references are our estimates from the dose that saturates a face, whereas the calculation is for its best site. The 12 chances that H₂ or CH₄ reacts at a collision with a metal were 1.6 decades off, too high in 12, which passes (rev-vdW-DF2 was 1.0 decades off, too high in 10, and passes). The 43 full layers' densities were 27% off, which misses. On metals the outcome was right for 42 of 43 molecules that react on heating, and 18 of 27 that leave whole, which misses. Another 5 of its slowest cases hadn't ended. No rate was checked for a precursor of Mo, Ru or Hf, on a native oxide, or for any precursor on a layer.", "The layer is one packing in a small periodic cell, on an ideal slab, and a missing molecule repeats in every cell. A real layer has a range of gaps, and boundaries and dirt, and can spread aside to make room. A co-reactant can also change it, as by hydrolysing a silane's remaining ligands. So these numbers don't say whether a real film grows. No barrier in a layer has been checked against a measurement.", "Forty cases on layers were searched again, from another seed and with twice the effort. In r²SCAN+rVV10, 76 bound states moved by 0.06 eV on average (5% of the binding), and three were lower by 0.2 to 0.9 eV. 126 reactions' tops moved by 0.15 eV (13% of their mean distance from the gas's level): 12 were lower by 0.2 to 1.3 eV, and 14 higher by 0.2 to 1.0. So the fastest rate at 250 °C moved over a hundredfold on 17 of 75 faces. Both searches share their potentials and their rules for sites, and can miss the same path.", "Outside the rates, energies are electronic ones, extrapolated to no smearing, with no zero-point, thermal or entropy terms and no spin–orbit coupling. They hold for this slab and coverage, and the slab's size wasn't varied for this case.", "These are calculated steps on ideal slabs, and no forecast of whether or where a film grows, even where the methods agree. A rule that we built on such steps called 22 of 50 published cases of selective deposition rightly (44%), where always saying “no selectivity” gets 25."], "on_the_full_layer": {"the_layer_alone": {"room_above_the_roomiest_site_Å": 2.6, "work_function_eV": 3.13, "dipole_e_Å": 1.58}, "binding": {"value": {"quantity": "adsorption energy of the whole precursor, which is negative where it binds", "eV": {"r²SCAN+rVV10": -0.87, "optB88-vdW": -1.03, "rev-vdW-DF2": -0.76}, "agreement": "The slab's 3 methods with dispersion agree on the sign, and span 0.27 eV, or 31% of r²SCAN+rVV10's value."}, "held_by": "no bond or hydrogen bond, going by distances", "shortest_distances_Å": {"its Si to an inhibitor's H": 2.86}, "height_of_its_Si_above_the_undisturbed_layer's_highest_heavy_atom_Å": 0.3, "bader_charge_of_the_bound_molecule_e": 0.0}, "reactions": [{"sort": "scission of its Si–H bond", "equation": "SiH₂(NEt₂)₂ → SiH(NEt₂)₂* + H*"}, {"sort": "scission of its Si–NEt₂ bond", "equation": "SiH₂(NEt₂)₂ → SiH₂(NEt₂)* + NEt₂*", "outcome": "DFT converged a saddle, which in the learned potential leads from the whole precursor to the products.", "doubts": ["Some of these results are doubtful; see the notes after them."], "values": [{"quantity": "energy of the saddle, from the layer and the gas apart", "eV": {"r²SCAN+rVV10": 1.34, "optB88-vdW": 1.85, "rev-vdW-DF2": 1.79}, "agreement": "The slab's 3 methods with dispersion agree on the sign, and span 0.51 eV, or 38% of r²SCAN+rVV10's value."}, {"quantity": "barrier, from the bound precursor to the saddle", "eV": {"r²SCAN+rVV10": 2.22, "optB88-vdW": 2.88, "rev-vdW-DF2": 2.55}, "agreement": "The slab's 3 methods with dispersion span 0.66 eV, or 30% of r²SCAN+rVV10's value."}, {"quantity": "that top less the same reaction's on the clean face, each from its own reactants apart, in its own cell and at its own best site, which needn't be the same one", "eV": {"r²SCAN+rVV10": 5.0, "optB88-vdW": 4.87, "rev-vdW-DF2": 4.92}, "agreement": "The slab's 3 methods with dispersion agree on the sign, and span 0.13 eV, or 3% of r²SCAN+rVV10's value."}, {"quantity": "reaction energy with all the products on the surface, from the layer and the gas apart", "eV": {"r²SCAN+rVV10": 0.86, "optB88-vdW": 1.28, "rev-vdW-DF2": 1.3}, "agreement": "The slab's 3 methods with dispersion agree on the sign, and span 0.44 eV, or 51% of r²SCAN+rVV10's value."}], "states": [{"state": "the reaction's top", "energy_eV": 1.34, "lengths_Å": {"Si137–N157": 2.87, "Si137–W73": 2.5, "N157–W76": 2.27}, "height_of_its_Si_above_the_undisturbed_layer's_highest_heavy_atom_Å": -2.8, "bonded_neighbours_Å": {"W73": "H139 1.85, Si137 2.50, 10 W at 2.65 to 3.23", "W76": "N157 2.27, 9 W at 2.68 to 3.35, Si137 3.18", "Si137": "H139 1.63, H138 1.77, N142 1.72, W77 2.38, W73 2.50, W74 3.15, W76 3.18", "N157": "C156 1.48, C158 1.48, W76 2.27"}, "bader_charges_e": {"W73": 0.2, "W76": 0.43, "Si137": 1.54, "N157": -1.15}, "work_function_eV": 2.9, "dipole_e_Å": 1.77}, {"state": "the products on the surface", "energy_eV": 0.86, "lengths_Å": {"Si137–N157": 3.88, "Si137–W73": 2.68, "N157–W76": 2.05}, "height_of_its_Si_above_the_undisturbed_layer's_highest_heavy_atom_Å": -3.0, "bonded_neighbours_Å": {"W73": "H139 1.84, Si137 2.68, 10 W at 2.69 to 3.30", "W76": "N157 2.05, W81 2.75, W77 2.75, W75 2.82, W72 2.84, W80 3.14, W73 3.30, W59 3.44", "Si137": "H138 1.73, H139 1.78, N142 1.74, W77 2.44, W74 2.50, W73 2.68, W78 2.93", "N157": "C158 1.48, C156 1.49, W76 2.05"}, "bader_charges_e": {"W73": 0.28, "W76": 0.57, "Si137": 1.32, "N157": -1.16}, "work_function_eV": 2.9, "dipole_e_Å": 1.76}], "notes_on_the_results": {"doubts": ["The search moved inhibitors by up to 2.2 Å across the face, and the energies include that. No barrier to those moves was calculated, so the layer may block more than this shows."]}}, {"sort": "an attack at the inhibitor's own N–H", "equation": "[C₆H₅N]H* + SiH₂(NEt₂)₂ → [C₆H₅N]SiH₂(NEt₂)* + HNEt₂"}], "rates": {"celsius": [150, 250, 350], "gas_pressure_Pa": 10, "log10_collisions_with_a_site_per_second": [4.3, 4.2, 4.2], "the_whole_molecule": {"vibrations": "estimated", "entropy_of_adsorption_J_per_mol_K_at_250_C_and_1_bar": -208, "desorption": {"log10_prefactor_per_second_at_250_C": 18.9, "arrhenius_activation_energy_eV_at_250_C": {"r²SCAN+rVV10": 0.76, "rev-vdW-DF2": 0.65, "optB88-vdW": 0.92}, "log10_rate_constant_per_second": {"r²SCAN+rVV10": [9.8, 11.6, 12.7], "rev-vdW-DF2": [11.1, 12.6, "at once"], "optB88-vdW": [8.0, 10.1, 11.5], "spread": [3.1, 2.5, null]}}, "log10_share_of_sites_taken_if_it_did_not_react": {"r²SCAN+rVV10": [-5.5, -7.3, -8.5], "rev-vdW-DF2": [-6.8, -8.4, -9.4], "optB88-vdW": [-3.7, -5.8, -7.3], "spread": [3.1, 2.6, 2.1]}}, "reactions": [{"equation": "SiH₂(NEt₂)₂ → SiH(NEt₂)₂* + H*"}, {"equation": "SiH₂(NEt₂)₂ → SiH₂(NEt₂)* + NEt₂*", "note": "By r²SCAN+rVV10 at 150 °C its product mostly falls back, so its rate rests on the assumed further step, and would be higher if that is quicker.", "vibrations": "estimated", "over_its_transition_state_from_the_bound_molecule": {"log10_prefactor_per_second_at_250_C": 9.7, "log10_rate_constant_per_second": {"r²SCAN+rVV10": [-16.0, -11.1, -7.7], "rev-vdW-DF2": [-20.0, -14.3, -10.4], "optB88-vdW": [-23.9, -17.5, -13.1], "spread": [7.9, 6.4, 5.4]}}, "log10_rate_per_site_per_second_if_it_were_the_only_reaction": {"r²SCAN+rVV10": [-28.4, -26.2, -24.8], "rev-vdW-DF2": [-33.6, -30.5, -28.3], "optB88-vdW": [-33.3, -30.3, -28.2], "spread": [5.2, 4.3, 3.5]}}, {"equation": "[C₆H₅N]H* + SiH₂(NEt₂)₂ → [C₆H₅N]SiH₂(NEt₂)* + HNEt₂, where the inhibitor's group is in square brackets", "vibrations": "estimated", "over_its_transition_state_from_the_bound_molecule": {"log10_prefactor_per_second_at_250_C": 10.6, "log10_rate_constant_per_second": {"r²SCAN+rVV10": [-7.2, -3.8, -1.5], "rev-vdW-DF2": [-8.5, -4.8, -2.3], "optB88-vdW": [-10.2, -6.2, -3.5], "spread": [3.0, 2.4, 2.0]}}, "log10_rate_per_site_per_second_if_it_were_the_only_reaction": {"r²SCAN+rVV10": [-12.7, -11.1, -10.0], "rev-vdW-DF2": [-15.3, -13.2, -11.8], "optB88-vdW": [-13.9, -12.0, -10.8], "spread": [2.6, 2.1, 1.8]}}]}}, "on_the_layer_with_one_molecule_missing": {"the_layer_alone": {"room_above_the_roomiest_site_Å": 4.0, "work_function_eV": 3.25, "dipole_e_Å": 1.47}, "binding": {"value": {"quantity": "adsorption energy of the whole precursor, which is negative where it binds", "eV": {"r²SCAN+rVV10": -2.65, "optB88-vdW": -2.01, "rev-vdW-DF2": -2.07}, "agreement": "The slab's 3 methods with dispersion agree on the sign, and span 0.64 eV, or 24% of r²SCAN+rVV10's value."}, "held_by": "bonding of its Si to the face's W, bonding of its H to the face's W and bonding of its N to the face's W", "shortest_distances_Å": {"its H to the face's W": 1.82, "its Si to the face's W": 2.55}, "height_of_its_Si_above_the_undisturbed_layer's_highest_heavy_atom_Å": -0.4, "bader_charge_of_the_bound_molecule_e": -0.71}, "reactions": [{"sort": "scission of its Si–H bond", "equation": "SiH₂(NEt₂)₂ → SiH(NEt₂)₂* + H*", "outcome": "DFT converged a saddle. On the way in between the inhibitors, the potential found no hump that lay above both its own top of the reaction and a level 1.1 eV under the gas. That top lies below the bound precursor, so no barrier from there was found.", "doubts": ["Some of these results are doubtful; see the notes after them."], "values": [{"quantity": "energy of the saddle, from the layer and the gas apart", "eV": {"r²SCAN+rVV10": -2.66, "optB88-vdW": -2.03, "rev-vdW-DF2": -2.1}, "agreement": "The slab's 3 methods with dispersion agree on the sign, and span 0.63 eV, or 24% of r²SCAN+rVV10's value."}, {"quantity": "that top less the same reaction's on the clean face, each from its own reactants apart, in its own cell and at its own best site, which needn't be the same one", "eV": {"r²SCAN+rVV10": 1.29, "optB88-vdW": 1.26, "rev-vdW-DF2": 1.31}, "agreement": "The slab's 3 methods with dispersion agree on the sign, and span 0.05 eV, or 4% of r²SCAN+rVV10's value."}, {"quantity": "reaction energy with all the products on the surface, from the layer and the gas apart", "eV": {"r²SCAN+rVV10": -2.73, "optB88-vdW": -2.12, "rev-vdW-DF2": -2.17}, "agreement": "The slab's 3 methods with dispersion agree on the sign, and span 0.61 eV, or 22% of r²SCAN+rVV10's value."}], "states": [{"state": "the reaction's top", "energy_eV": -2.66, "lengths_Å": {"Si124–H125": 2.1, "Si124–W78": 2.51, "H125–W78": 1.78}, "height_of_its_Si_above_the_undisturbed_layer's_highest_heavy_atom_Å": -0.4, "bonded_neighbours_Å": {"W78": "H125 1.78, Si124 2.51, 10 W at 2.70 to 3.17", "Si124": "H126 1.68, N144 1.77, N129 1.83, W78 2.51, W82 2.59", "H125": "W78 1.78"}, "bader_charges_e": {"W78": 0.17, "Si124": 1.81, "H125": -0.38}, "work_function_eV": 2.99, "dipole_e_Å": 1.68}, {"state": "the products on the surface", "energy_eV": -2.73, "lengths_Å": {"Si124–H125": 2.81, "Si124–W78": 2.51, "H125–W78": 1.8}, "height_of_its_Si_above_the_undisturbed_layer's_highest_heavy_atom_Å": -0.3, "bonded_neighbours_Å": {"W78": "H125 1.80, Si124 2.51, 10 W at 2.70 to 3.20", "Si124": "H126 1.68, N144 1.77, N129 1.84, W78 2.51, W82 2.64", "H125": "W78 1.80, W83 1.90"}, "bader_charges_e": {"W78": 0.22, "Si124": 1.7, "H125": -0.45}, "work_function_eV": 2.95, "dipole_e_Å": 1.72}], "positions_Å": {"the reaction's top": "W77 -2.93 4.32 12.78; W78 -3.11 7.12 12.72; W82 -0.43 5.53 12.63; Si124 -1.87 6.16 14.68; H125 -3.13 7.82 14.35; H126 -0.38 5.42 14.47; C127 -4.12 5.19 17.30; C128 -3.97 4.70 15.86; N129 -2.64 4.61 15.28; C130 -1.78 3.79 16.15; C131 -2.41 2.50 16.66; H132 -3.48 4.66 18.01; H133 -5.16 5.04 17.61; H134 -3.91 6.25 17.38; H135 -4.49 5.36 15.20; H136 -4.44 3.71 15.76; H137 -1.48 4.39 17.02; H138 -0.88 3.56 15.59; H139 -3.28 2.66 17.29; H140 -2.72 1.86 15.82; H141 -1.68 1.94 17.25; C142 -2.10 7.92 18.35; C143 -2.15 7.99 16.83; N144 -1.33 7.00 16.14; C145 0.09 7.09 16.50; C146 0.61 6.04 17.48; H147 -2.80 8.64 18.78; H148 -2.36 6.92 18.72; H149 -1.10 8.16 18.73; H150 -1.84 9.02 16.55; H151 -3.18 7.89 16.49; H152 0.28 8.08 16.92; H153 0.68 7.04 15.57; H154 0.01 6.01 18.39; H155 1.64 6.26 17.75; H156 0.58 5.03 17.04"}, "notes_on_the_results": {"doubts": ["Its saddle wasn't followed down to the reactants and the products."]}}, {"sort": "the reaction of a pose as DFT relaxed it", "equation": "SiH₂(NEt₂)₂ → its products* (Si–H parted)", "outcome": "A pose that the learned potential had reached from the gas, with springs keeping the precursor whole, reacted as DFT relaxed it. No barrier before that pose was searched for.", "values": [{"quantity": "reaction energy with all the products on the surface, from the layer and the gas apart", "eV": {"r²SCAN+rVV10": -2.27, "optB88-vdW": -1.88, "rev-vdW-DF2": -1.85}, "agreement": "The slab's 3 methods with dispersion agree on the sign, and span 0.42 eV, or 19% of r²SCAN+rVV10's value."}], "states": [{"state": "the products on the surface", "energy_eV": -2.27, "height_of_its_Si_above_the_undisturbed_layer's_highest_heavy_atom_Å": 0.0, "bonded_neighbours_Å": {"Si124": "H126 1.64, N144 1.79, N129 1.81, W77 2.54, W76 2.92"}, "bader_charges_e": {"Si124": 1.84}, "work_function_eV": 3.08, "dipole_e_Å": 1.62}]}], "not_searched": ["No further reaction was searched, since in the learned potential the precursor reacts freely with the face itself."], "rates": {"celsius": [150, 250, 350], "gas_pressure_Pa": 10, "log10_collisions_with_a_site_per_second": [4.3, 4.2, 4.2], "the_whole_molecule": {"vibrations": "estimated", "entropy_of_adsorption_J_per_mol_K_at_250_C_and_1_bar": -267, "desorption": {"log10_prefactor_per_second_at_250_C": 22.0, "arrhenius_activation_energy_eV_at_250_C": {"r²SCAN+rVV10": 2.56, "rev-vdW-DF2": 1.98, "optB88-vdW": 1.92}, "log10_rate_constant_per_second": {"r²SCAN+rVV10": [-8.5, -2.7, 1.3], "rev-vdW-DF2": [-1.6, 2.9, 6.0], "optB88-vdW": [-0.9, 3.5, 6.4], "spread": [7.6, 6.2, 5.1]}}, "log10_share_of_sites_taken_if_it_did_not_react": {"r²SCAN+rVV10": [0.0, 0.0, 0.0], "rev-vdW-DF2": [0.0, 0.0, -1.8], "optB88-vdW": [0.0, -0.1, -2.2], "spread": [0.0, 0.1, 2.2]}}, "reactions": [{"equation": "SiH₂(NEt₂)₂ → SiH(NEt₂)₂* + H*", "note": "By r²SCAN+rVV10 at 150 °C its H could return within a second, so its rate holds only if that H is carried off.", "vibrations": "estimated", "over_its_transition_state_from_the_bound_molecule": {"log10_rate_constant_per_second": {"r²SCAN+rVV10": ["at once", "at once", "at once"], "rev-vdW-DF2": ["at once", "at once", "at once"], "optB88-vdW": ["at once", "at once", "at once"]}}, "log10_reverse_rate_constant_per_second": {"r²SCAN+rVV10": [12.6, 12.6, 12.7], "rev-vdW-DF2": [12.5, 12.6, 12.6], "optB88-vdW": [12.3, 12.4, 12.5], "spread": [0.3, 0.2, 0.2]}, "log10_chance_that_a_colliding_molecule_reacts_before_it_leaves": {"r²SCAN+rVV10": [0.0, 0.0, 0.0], "rev-vdW-DF2": [0.0, 0.0, 0.0], "optB88-vdW": [0.0, 0.0, 0.0], "spread": [0.0, 0.0, 0.0]}, "log10_rate_per_site_per_second_if_it_were_the_only_reaction": {"r²SCAN+rVV10": [4.3, 4.2, 4.2], "rev-vdW-DF2": [4.3, 4.2, 4.2], "optB88-vdW": [4.3, 4.2, 4.2], "spread": [0.0, 0.0, 0.0]}}, {"equation": "SiH₂(NEt₂)₂ → its products* (Si–H parted)", "note": "No barrier was found on the path to its product. By r²SCAN+rVV10 at 150 °C its product mostly falls back, so its rate rests on the assumed further step, and would be higher if that is quicker.", "vibrations": "estimated", "log10_rate_per_site_per_second_if_it_were_the_only_reaction": {"r²SCAN+rVV10": [-4.0, -3.1, -2.5], "rev-vdW-DF2": [-2.1, -1.6, -3.0], "optB88-vdW": [-1.1, -0.8, -2.8], "spread": [2.9, 2.3, 0.5]}}]}}, "run_times": ["annealing of the layer with the learned potential PET-MAD and D3(BJ), 2 runs (123 to 136 atoms): 211 to 296 s each on 16 vCPUs (AMD EPYC, Intel Xeon).", "search for the precursor's poses on the layer with the learned potential PET-MAD and D3(BJ), 2 runs (156 to 169 atoms): 833 to 1,120 s each on 16 vCPUs (AMD EPYC).", "search for the precursor's reaction in the layer with the learned potential PET-MAD and D3(BJ), 4 runs (156 to 169 atoms): 1,704 to 5,743 s each on 16 vCPUs (AMD EPYC, Intel Xeon).", "r²SCAN+rVV10 relaxation of a molecule in the DFT code, with the learned potential PET-MAD choosing the steps (33 atoms): 42 s on 16 vCPUs (AMD EPYC).", "r²SCAN+rVV10 single point of a molecule in the DFT code, with a search for lower electronic states (33 atoms): 33 s on 16 vCPUs (AMD EPYC).", "r²SCAN+rVV10 relaxation, with the learned potential PET-MAD choosing the steps, 16 runs (123 to 169 atoms): 40 to 960 s each on 16 vCPUs (AMD EPYC, Intel Xeon).", "anneals by molecular dynamics, and relaxations with a learned potential, and not DFT, 7 runs (156 to 169 atoms): 100 to 184 s each on one shared H100.", "r²SCAN+rVV10 single point, with a search for lower electronic states, 14 runs (123 to 169 atoms): 919 to 4,951 s each on 16 vCPUs (AMD EPYC, Intel Xeon).", "r²SCAN+rVV10 held relaxation, with the learned potential PET-MAD choosing the steps (169 atoms): 736 s on 16 vCPUs (Intel Xeon).", "r²SCAN+rVV10 search for a saddle in the DFT code, with the learned potential PET-MAD choosing the steps, 5 runs (156 to 169 atoms): 315 to 1,359 s each on 16 vCPUs (AMD EPYC, Intel Xeon).", "r²SCAN+rVV10 relaxation of a molecule in the DFT code, with the learned potential PET-MAD choosing the steps (16 atoms): 25 s on 8 vCPUs (AMD EPYC).", "r²SCAN+rVV10 single point of a molecule in the DFT code, with a search for lower electronic states (16 atoms): 37 s on 8 vCPUs (AMD EPYC).", "rev-vdW-DF2 single point, with a search for lower electronic states, 14 runs (123 to 169 atoms): 456 to 2,654 s each on 16 vCPUs (AMD EPYC, Intel Xeon).", "optB88-vdW single point, with a search for lower electronic states, 14 runs (123 to 169 atoms): 731 to 2,865 s each on 16 vCPUs (AMD EPYC, Intel Xeon).", "rev-vdW-DF2 single point of a molecule in the DFT code, with a search for lower electronic states (33 atoms): 20 s on 16 vCPUs (AMD EPYC).", "optB88-vdW single point of a molecule in the DFT code, with a search for lower electronic states (33 atoms): 21 s on 16 vCPUs (AMD EPYC).", "rev-vdW-DF2 single point of a molecule in the DFT code, with a search for lower electronic states (16 atoms): 27 s on 8 vCPUs (AMD EPYC).", "optB88-vdW single point of a molecule in the DFT code, with a search for lower electronic states (16 atoms): 31 s on 8 vCPUs (AMD EPYC)."]}